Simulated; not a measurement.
{"formula": "BaAu2Al3", "space_group": "C2/m", "property": "optical response and colour of a metal", "method": {"name": "r²SCAN", "program": "dft", "known_error": "In our tests on 21 metals, its reflectance near 633 nm missed the measured one by 4 percentage points in the median, but by 19 to 28 in copper, TiN and AuAl₂, and in an earlier test by 38 in VN."}, "notes": ["The spectrum is that of independent particles, without local fields or spin–orbit coupling. The free electrons' damping isn't calculated, but taken as 0.1 eV. The transitions between bands are smeared by 0.1 eV, and their lifetimes, which would smooth peaks and dips, are left out.", "A reflectance is a flat surface's at normal incidence, and the colour is that of its mirror reflection in daylight. They and ε are means over polarisations. The film is free-standing and has that mean ε, and the sunlight is AM1.5G. The sphere is far smaller than the wavelength, and a value for a range is a mean over photon energy.", "r²SCAN puts the filled d bands of Au too high, so any transitions from them begin too low, in a true metal by some tenths of an eV.", "The lowest plasmon is taken as the first energy at which ε₁ rises through zero with an ε₂ under 2, or under 5 if that zero is sharp. The strongest peak of energy loss can lie far higher. Over 8 eV ε₁ often grazes zero, so the plasmon can be many eV wide, and another zero could have counted. Its energy hasn't been tested against measurement."], "values": {"unscreened_plasma_energy_of_free_electrons_eV": 4.22, "least_unscreened_plasma_energy_over_polarisations_eV": 2.26, "polarisation_of_plasmon_and_onset": "in the direction in which the crystal conducts best", "lowest_plasmon_eV": 11.31, "interband_onset_eV": null, "reflectance_percent": {"450 nm": 57, "550 nm": 58, "633 nm": 63, "650 nm": 64}, "permittivity_at_633_nm": {"ε1": -7.9, "ε2": 18}, "interband_ε2": {"0.5 eV": 58, "0.75 eV": 50, "1 eV": 43, "1.25 eV": 34, "1.5 eV": 27, "2 eV": 17, "3 eV": 13, "5 eV": 4.0}, "plasmonic_quality_−ε1/ε2_at_633_nm": 0.44, "colour_CIELAB": {"L*": 81, "a*": 2, "b*": 1, "C*": 3}, "sunlight_absorbed_by_an_opaque_piece_percent": 35, "daylight_through_a_10_nm_film_percent": 26, "width_of_hyperbolic_range_eV": 0.0, "absorption_of_a_small_sphere_in_water_um2_per_um3": {"400 to 700 nm": 17, "700 to 1350 nm": 4.1}, "mean_interband_ε2_from_800_to_2500_nm": 41}, "structure": {"cell": {"a": 16.455, "b": 4.318, "c": 8.231, "beta": 113.68}, "sites": [["Ba", "4i", 0.1521, 0, 0.0708], ["Au", "4i", 0.1784, 0, 0.6291], ["Au", "4i", 0.4794, 0, 0.8084], ["Al", "4i", 0.0281, 0, 0.3601], ["Al", "4i", 0.3174, 0, 0.5615], ["Al", "4i", 0.4062, 0, 0.3362]], "relaxed_in": "r²SCAN", "starting_structure": "a calculated one from the Alexandria database"}, "ground_state": {"method": "r²SCAN", "program": "dft", "energy_above_hull_meV_per_atom": 57, "magnetic_order": "none"}, "notes_on_the_results": {"notes": ["The free electrons' plasma energy is 4.22 eV (5.8 along b, 3.8 along a and 2.3 perpendicular to the ab plane). The plasmon is given for light polarised in the direction in which the crystal conducts best. With the transitions between bands, the lowest plasmon lies at 11.31 eV, where that polarisation's ε₁ rises through zero and ε₂, with the free electrons' part, is 1.3.", "For light polarised in the direction in which the crystal conducts best, the ε₂ of the transitions between bands is already over 1 at 0.3 eV, the lowest energy that is looked at, so no onset is given. A clear window, in which it stays under 1 just above the plasmon, is looked for only where the plasmon lies under 5 eV.", "At 633 nm, depending on the polarisation, the reflectance runs from 57 to 67%, a contrast of 9 points by the unrounded values.", "The absorption of a small sphere of it in water has no strong, clear peak between 0.5 and 5 eV, but rises to 132 μm² per μm³ by 5 eV. The sphere's plasmon needs ε₁ near −3.5 and a small ε₂.", "From 0.34 eV to 1.77 eV, ε₁ is negative for one polarisation and positive for another, and that is the widest of several such stretches. But to count as hyperbolic it has to be larger in size than ε₂ in both, and no such range is 0.05 eV wide. Within that stretch it comes nearest at 0.72 eV, where ε is −56 + 52i along b and 19 + 41i nearly perpendicular to the ab plane."]}, "run_times": {"this_property": ["r²SCAN single point with independent-particle optics (12 atoms, 240 k-points, 145 bands, k·p interpolation between the k-points): 1.9 min on 16 vCPUs (Intel Xeon)."]}}